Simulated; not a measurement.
{"formula": "Ba3CoSb2O9", "space_group": "P-3m1", "property": "altermagnetism and spin splitting", "method": {"name": "r²SCAN+U (U = 2.3 eV on Co)", "program": "dft", "known_error": "Its classing of a given order agreed with a second analysis for all 137 antiferromagnets in our tests, so it is as sure as the calculated order and structure."}, "notes": ["These values belong to the calculated collinear order, which may well not be the real one, and another order would have others.", "The values leave out spin–orbit coupling.", "The remaining notes are on the crystal's structure and ground state.", "In our tests on oxides, the gap in r²SCAN with a U missed measured ones by 0.5 eV on average, and was about as often too wide as too narrow.", "r²SCAN+U can choose the wrong magnetic order, or give one to a crystal that really has none."], "structure": {"cell": {"a": 5.777, "c": 7.121}, "sites": [["Ba", "1a", 0, 0, 0], ["Ba", "2d", "1/3", "2/3", 0.3447], ["Co", "1b", 0, 0, 0.5], ["Sb", "2d", "1/3", "2/3", 0.8283], ["O", "3e", 0.5, 0, 0], ["O", "6i", 0.1708, 0.8292, 0.6779]], "relaxed_in": "r²SCAN+U (U = 2.3 eV on Co)", "starting_structure": "a calculated one from the Alexandria database"}, "values": {"is_altermagnet": false, "largest_spin_moment_within_a_sphere_μB": 2.63}, "measured": ["Measured on Ba3CoSb2O9 (6-layer polytype, P63/mmc): ordered moment 1.35 μB (for Co, 2.3 K, powder neutron diffraction)."], "ground_state": {"method": "r²SCAN+U", "program": "dft", "energy_above_hull_meV_per_atom": 0, "magnetic_order": "antiferromagnetic"}, "notes_on_the_results": {"notes": ["In the calculated order, spins are opposed in 2/3 of the Co–Co pairs at 5.78 Å and in all at 7.12 Å. The real crystal's pattern can be another.", "It isn't an altermagnet, since a translation takes one spin's atoms to the other's, which makes the two spins' bands the same at every k-point. None of the orders that were searched is one."]}}